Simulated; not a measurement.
{"formula": "C6H18ClN3O7S", "space_group": "P31c", "property": "refractive index and optical absorption", "method": {"name": "r²SCAN+rVV10 by independent particles, moved to HSE06's gap, without excitons, local fields, phonons or spin–orbit coupling", "program": "dft", "known_error": "In our tests on three crystals of molecules or rare-gas atoms the refractive index was 6 to 9% too high, partly because their relaxed cells are denser than the measured ones."}, "notes": ["The onsets rest on HSE06's gap, which is too narrow in such crystals, and leave out excitons, which lower a real edge and so take back much of that error, or reverse it. In our two tests, that gap lay 0.3 and 0.4 eV above the measured edge of absorption.", "The remaining notes are on the crystal's structure and ground state.", "In a crystal of molecules, the gap in r²SCAN+rVV10 was typically 35 to 45% narrower than by G₀W₀ in our tests."], "values": {"refractive_index_at_long_wavelengths": 1.63, "electronic_permittivity": 2.66, "refractive_index_at_589_nm": 1.64, "refractive_index_at_589_nm_by_polarisation": {"across c": 1.65, "along c": 1.64}, "birefringence_at_long_wavelengths": 0.011, "birefringence_at_589_nm": 0.011, "abbe_number": 73, "onset_of_direct_absorption_at_1_per_μm_eV": 6.9, "onset_above_band_gap_eV": 0.18, "onset_of_direct_absorption_at_10_per_μm_eV": 8.37, "direct_absorption_at_589_nm_per_μm": 0, "efficiency_of_an_ideal_solar_cell_0.5_μm_thick_by_direct_absorption_percent": 0.0}, "structure": {"cell": {"a": 8.295, "c": 9.454}, "sites": [["C", "6c", 0.0001, 0.1795, 0], ["C", "6c", 0.0006, 0.8278, 0.0482], ["H", "6c", 0.0013, 0.2963, 0.556], ["H", "6c", 0, 0.8257, 0.1639], ["H", "6c", 0.0323, 0.6665, 0.3921], ["H", "6c", 0.0362, 0.3328, 0.3295], ["H", "6c", 0.1049, 0.6474, 0.5525], ["H", "6c", 0.125, 0.6641, 0.0145], ["O", "2b", "1/3", "2/3", 0.0604], ["O", "6c", 0.0049, 0.2075, 0.8522], ["O", "6c", 0.1378, 0.5631, 0.2678], ["N", "6c", -0.0019, 0.6578, -0.002], ["S", "2b", "1/3", "2/3", 0.2199], ["Cl", "2b", "1/3", "2/3", 0.6653]], "relaxed_in": "r²SCAN+rVV10", "starting_structure": "a measured one from the Crystallography Open Database"}, "ground_state": {"method": "r²SCAN+rVV10", "program": "dft", "energy_above_hull_meV_per_atom": 119, "magnetic_order": "none"}, "notes_on_the_results": {"notes": ["Every transition is moved up by 1.10 eV, which makes the least direct gap 6.76 eV, as in HSE06. The band gap in HSE06 is 6.71 eV, and without phonons nothing is absorbed between the two.", "The transition across r²SCAN+rVV10's least direct gap, at Γ, is weak: its Kane energy 2|p|²/m is 0.03 eV, as a mean over polarisations (0.05 across c and 0.00 along c). That is summed over the 2 transitions within about 0.03 eV of the lowest. The first transition at that point whose mean Kane energy is 1 eV or more lies 0.11 eV higher.", "The polarisations' onsets lie close together: their spread, from where one reaches 1 per μm to where all do, is 0.05 eV.", "Up to 14 eV, the mean ε₂, smoothed by 0.1 eV, has a peak of 3.3 at 11.7 eV."]}, "run_times": {"this_property": ["HSE06 single point with band energies (72 atoms, 12 k-points, bands at 3 k-points): 72 s on 16 vCPUs (Intel Xeon).", "r²SCAN+rVV10 single point with independent-particle optics (72 atoms, 48 k-points, 272 bands, k·p interpolation between the k-points): 50 s on 16 vCPUs (AMD EPYC).", "r²SCAN+rVV10 single point with independent-particle optics (72 atoms, 48 k-points, 1 k-point for the optics, 114 empty bands): 34 s on 16 vCPUs (AMD EPYC).", "Together these used 42 vCPU-minutes."]}}